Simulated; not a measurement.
{"formula": "LiBeH3", "space_group": "P-1", "property": "band gap", "method": {"name": "HSE06, without phonons or spin–orbit coupling, but for the values that name the coupling", "program": "dft"}, "notes": ["HSE06's band edges were sought on its k-mesh, at points where the ground state's bands lie at or near their edges, and where its own levels pointed to a narrower gap. So a place that symmetry doesn't fix is usually taken from those bands, and is only rough.", "Coordinates of k are in the reciprocal axes of the conventional cell."], "values": {"band_gap_eV": 6.02, "gap_type": "indirect", "valence_top_at": "near k = (0.19, 0.06, 0.1)", "conduction_bottom_at": "zone-boundary point k = (0.5, 0, −0.5)", "least_direct_gap_eV": 6.08, "least_direct_gap_at": "zone-boundary point k = (0.5, 0, 0)", "band_gap_with_spin_orbit_eV": 6.02}, "structure": {"cell": {"a": 6.037, "b": 6.163, "c": 6.802, "alpha": 103.87, "beta": 97.1, "gamma": 90.35}, "sites": [["Li", "2i", 0.0116, 0.2516, 0.0056], ["Li", "2i", 0.2418, 0.9318, 0.6874], ["Li", "2i", 0.2538, 0.4254, 0.7023], ["Be", "2i", 0.2253, 0.1166, 0.317], ["Be", "2i", 0.2285, 0.548, 0.3249], ["Be", "2i", 0.4361, 0.7814, 0.125], ["H", "2i", 0.0262, 0.0363, 0.186], ["H", "2i", 0.0284, 0.5639, 0.1964], ["H", "2i", 0.2043, 0.1345, 0.5213], ["H", "2i", 0.2237, 0.6337, 0.5355], ["H", "2i", 0.2928, 0.7292, 0.9373], ["H", "2i", 0.2894, 0.3202, 0.2708], ["H", "2i", 0.33, 0.2231, 0.8889], ["H", "2i", 0.4223, 0.6343, 0.2608], ["H", "2i", 0.4227, 0.0018, 0.2569]], "relaxed_in": "r²SCAN", "starting_structure": "a calculated one from the Alexandria database"}, "ground_state": {"method": "r²SCAN", "program": "dft", "energy_above_hull_meV_per_atom": 1, "band_gap_eV": 5.4, "magnetic_order": "none"}, "notes_on_the_results": {"notes": ["Spin–orbit coupling doesn't change the gap in r²SCAN on this structure, and so is taken not to change HSE06's."], "on_the_method": {"known_error": "In our tests on 19 crystals other than halides to which it gave over 6 eV, HSE06 missed the measured gap, mostly an edge of absorption, by 0.65 eV on average, and was usually too narrow."}}, "run_times": {"this_property": ["HSE06 single point with band energies (30 atoms, 3×3×3 k-mesh, bands at 12 k-points): 11 s on 16 vCPUs (AMD EPYC).", "r²SCAN+SOC single point with band energies (30 atoms, 36 k-points, with a search for the band edges over many further k-points): 11 s on 16 vCPUs (AMD EPYC).", "Together these used 5.9 vCPU-minutes.", "Of these, the runs added for a study of the band edges with spin–orbit coupling (methods run: r²SCAN+SOC) used 2.9 vCPU-minutes.", "A calculation may also rest on runs that weren't added for it."]}}